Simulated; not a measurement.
{"formula": "C16H21BrO", "space_group": "P2_1", "property": "relaxed structure and formation energy", "method": {"name": "r²SCAN+rVV10", "program": "dft", "known_error": "On molecular and organic crystals with hydrogen in our tests, none with a Hubbard U, it put 14 formation energies 0.1 eV per atom below their measured enthalpies, and made volumes 5% too small, on average. Its competing phases and elements may have used any of our builds. Put on one zero, their energies agreed within 0.13 meV per atom in nine of ten, but about one magnetic run in fifty ended in another state."}, "notes": ["The hull is built from a list of measured and predicted phases of these elements, in the same method. Most of those were relaxed by a learned potential and then loosely by DFT, which in a few left the potential's cell as it was.", "The formation energy leaves out zero-point energy, which matters with so much hydrogen.", "The cohesive energy is relative to free atoms, and not to free molecules.", "An organic compound can lie far above the hull and still keep, since its bonds change only over high barriers.", "The groups are judged by their atoms' distances, and leave out bonds to metals.", "A label such as C1 counts that element's sites, in the structure's order.", "The formation energy is relative to graphite, H₂ molecules, O₂ molecules and solid Br₂.", "Our list of phases has no other structure of this formula, so none was compared.", "In a crystal of molecules, the gap in r²SCAN+rVV10 was typically 35 to 45% narrower than by G₀W₀ in our tests."], "values": {"formation_energy_eV_per_atom": -0.105, "energy_above_hull_meV_per_atom": 150, "cohesive_energy_eV_per_atom": 4.64, "band_gap_eV": 3.79, "gap_is_direct": false, "least_direct_gap_eV": 3.82, "density_g_per_cm3": 1.47, "volume_Å3_per_atom": 8.98, "magnetic_order": "none", "covalent_groups_of_non_metals_per_formula_unit": {"C16H21BrO": 1}, "dimensions_of_bonding": 0, "is_polar": true, "nearest_neighbours_Å": {"C–H": 1.08, "C–O": 1.36, "C–C": 1.39, "C–Br": 1.91}, "neighbours": {"C1 and C7": "3 C at 1.39 to 1.52 Å", "C2": "2 C at 1.39 Å (123° apart) and 1 Br at 1.91 Å", "C3 and C5": "1 H at 1.08 Å and 2 C at 1.39 Å (C–C–C 121 to 122°)", "C4, C6 and C13": "3 H at 1.09 Å and 1 C at 1.49 to 1.54 Å", "C8, C14 and C16": "2 H at 1.08 to 1.10 Å (107 to 114° apart) and 2 C at 1.50 to 1.56 Å (C–C–C 60 to 106°)", "C9": "1 O at 1.36 Å and 2 C at 1.39 and 1.41 Å", "C10 and C11": "4 C at 1.51 to 1.56 Å", "C12": "1 H at 1.08 Å and 3 C (1 at 1.50 and 2 at 1.51 Å)", "C15": "3 H at 1.09 Å and 1 O at 1.42 Å", "H1, H2, H3, H4, H5, H6, H7, H8, H9, H10, H11, H12, H13, H14, H15, H16, H17, H18, H19, H20 and H21": "1 C at 1.08 to 1.10 Å", "O": "2 C at 1.36 and 1.42 Å (118° apart)", "Br": "1 C at 1.91 Å"}, "lowest_mixture_of_other_formulas": [{"formula": "CH4", "space_group": "I-43m", "share_of_atoms": 0.577, "formation_energy_eV_per_atom": -0.258, "structure_is_from": "the Materials Project"}, {"formula": "C", "share_of_atoms": 0.295}, {"formula": "(H3O)Br", "space_group": "R3m", "share_of_atoms": 0.128, "formation_energy_eV_per_atom": -0.827, "structure_is_from": "the Materials Project"}], "energy_above_that_mixture_meV_per_atom": 150}, "structure": {"cell": {"a": 9.983, "b": 7.003, "c": 10.04, "beta": 93.98}, "sites": [["C", "2a", 0.0127, -0.0079, 0.0014], ["C", "2a", 0.0478, 0.9896, 0.1376], ["C", "2a", 0.0471, 0.4894, 0.7673], ["C", "2a", 0.1135, 0.9931, 0.8982], ["C", "2a", 0.1244, 0.4959, 0.0364], ["C", "2a", 0.1742, 0.6379, 0.4803], ["C", "2a", 0.1839, 0.4962, 0.8046], ["C", "2a", 0.1905, 0.2706, 0.5182], ["C", "2a", 0.2209, 0.5, 0.9429], ["C", "2a", 0.2346, 0.4702, 0.5571], ["C", "2a", 0.29, 0.4975, 0.7027], ["C", "2a", 0.3291, 0.3371, 0.4911], ["C", "2a", 0.3691, 0.686, 0.7124], ["C", "2a", 0.389, 0.3273, 0.7265], ["C", "2a", 0.3957, 0.4933, 0.1171], ["C", "2a", 0.4429, 0.2829, 0.5908], ["H", "2a", 0.0138, 0.4816, 0.6626], ["H", "2a", 0.0639, 0.984, 0.7981], ["H", "2a", 0.0939, 0.7064, 0.5315], ["H", "2a", 0.1314, 0.5926, 0.3821], ["H", "2a", 0.1198, 0.2578, 0.4318], ["H", "2a", 0.1547, 0.4973, 0.142], ["H", "2a", 0.1726, 0.1245, 0.9052], ["H", "2a", 0.1831, 0.8735, 0.9123], ["H", "2a", 0.1782, 0.1641, 0.595], ["H", "2a", 0.2492, 0.7471, 0.4637], ["H", "2a", 0.3037, 0.809, 0.6913], ["H", "2a", 0.3349, 0.204, 0.7625], ["H", "2a", 0.3494, 0.3608, 0.3877], ["H", "2a", 0.3628, 0.3577, 0.1578], ["H", "2a", 0.357, 0.6123, 0.1736], ["H", "2a", 0.4176, 0.7021, 0.812], ["H", "2a", 0.4461, 0.6864, 0.6402], ["H", "2a", 0.4743, 0.1335, 0.5836], ["H", "2a", 0.4679, 0.3611, 0.8031], ["H", "2a", 0.4689, 0.8709, 0.4254], ["H", "2a", 0.5047, 0.4992, 0.1224], ["O", "2a", 0.3544, 0.5073, 0.9791], ["Br", "2a", 0.2338, 0.988, 0.1982]], "relaxed_in": "r²SCAN+rVV10", "before_relaxation": {"source": "a measured one from the Crystallography Open Database", "space_group": "P2_1", "cell": {"a": 10.06, "b": 7.049, "c": 10.34, "beta": 93.68}, "sites": [["C", "2a", 0.01, 0, 0.0105], ["C", "2a", 0.0446, 0.994, 0.1415], ["C", "2a", 0.0487, 0.49, 0.7659], ["C", "2a", 0.1098, 0.997, 0.9107], ["C", "2a", 0.1253, 0.5, 0.0248], ["C", "2a", 0.172, 0.624, 0.488], ["C", "2a", 0.1845, 0.497, 0.7979], ["C", "2a", 0.193, 0.257, 0.53], ["C", "2a", 0.2196, 0.506, 0.9335], ["C", "2a", 0.2327, 0.459, 0.5602], ["C", "2a", 0.2882, 0.502, 0.6994], ["C", "2a", 0.331, 0.333, 0.501], ["C", "2a", 0.366, 0.684, 0.705], ["C", "2a", 0.392, 0.335, 0.724], ["C", "2a", 0.4, 0.493, 0.098], ["C", "2a", 0.442, 0.283, 0.596], ["H", "2a", 0.0186, 0.4904, 0.6769], ["H", "2a", 0.0657, 0.9833, 0.827], ["H", "2a", 0.1174, 0.6947, 0.5447], ["H", "2a", 0.1188, 0.5832, 0.4154], ["H", "2a", 0.1298, 0.2271, 0.4617], ["H", "2a", 0.1538, 0.4983, 0.1142], ["H", "2a", 0.1599, 0.1082, 0.9159], ["H", "2a", 0.1683, 0.8888, 0.9253], ["H", "2a", 0.1852, 0.1666, 0.599], ["H", "2a", 0.2404, 0.7066, 0.4618], ["H", "2a", 0.3033, 0.7902, 0.6944], ["H", "2a", 0.3472, 0.2276, 0.7544], ["H", "2a", 0.3503, 0.3527, 0.4142], ["H", "2a", 0.3674, 0.3696, 0.1296], ["H", "2a", 0.3667, 0.588, 0.148], ["H", "2a", 0.4125, 0.6989, 0.7872], ["H", "2a", 0.4249, 0.6911, 0.6385], ["H", "2a", 0.4603, 0.1494, 0.5933], ["H", "2a", 0.4619, 0.3733, 0.7773], ["H", "2a", 0.4802, 0.8511, 0.4193], ["H", "2a", 0.4944, 0.4869, 0.1072], ["O", "2a", 0.3559, 0.508, 0.9654], ["Br", "2a", 0.2273, 0.9917, 0.2012]]}}, "measured": ["Measured at 273 K: a = 10.060 Å, b = 7.049 Å, c = 10.340 Å and β = 93.68° (Journal of the American Chemical Society, 2007; COD 4109154). The relaxed volume is 4.3% smaller. In the measured cell, the relaxed fractional coordinates put every atom but H within 0.21 Å of its measured place, and every H within 0.39 Å. A measured place of H is often rough, above all where it was found with X-rays, which hardly see H and put it too near the atom that it is bonded to."], "notes_on_the_results": {"notes": ["DFT reaches this structure both by itself and after a learned potential has taken the relaxation's first steps. No distortion of lower symmetry was looked for, except any that an order of spins or orbitals brings, so the crystal may be unstable against one.", "The strongest bonds, judged by their lengths, form separate C₁₆H₂₁OBr groups, and the shortest contact between those is H–H at 2.22 Å. Between atoms other than H it is C–C at 3.48 Å.", "No moments survive from a start with parallel spins.", "The band gap is indirect, from the zone-boundary point k = (0, 0, 0.5) to the zone-boundary point k = (0.5, 0, −0.5). The least direct gap lies at the zone-boundary point k = (0.5, 0, −0.5). Here k is in the reciprocal axes of the conventional cell."]}, "run_times": {"relaxation_and_ground_state": ["The learned potential PET-MAD, first guess at the structure, which DFT may not use (78 atoms): 84 s on 4 vCPUs (AMD EPYC).", "r²SCAN+rVV10 single point, 2 runs (78 atoms, 18 k-points, spin-polarised): 21 to 28 s each on 16 vCPUs (AMD EPYC).", "r²SCAN+rVV10 relaxation, 4 runs (78 atoms): from 16 s (18 k-points, 2 steps) to 72 s (18 k-points, 14 steps) on 16 vCPUs (AMD EPYC), summing to 2.6 min.", "r²SCAN+rVV10 single point with band energies, 3 runs (78 atoms, 18 k-points): from 20 s (bands at 9 k-points) to 47 s (bands at 60 k-points) on 16 vCPUs (AMD EPYC), summing to 1.7 min.", "Together these used 87 vCPU-minutes."]}}